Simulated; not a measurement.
{"material": "amorphous Si₆₃Ca₃₇ oxynitride with 40% N", "family": "silicate glasses and oxynitrides", "design": {"base": "Si", "second": "Ca", "second_percent": 37, "third": null, "third_percent": 0, "fourth": null, "fourth_percent": 0, "nitrogen": 40}, "nominal_atomic_percent": {"Ca": 15.69, "N": 23.04, "O": 34.56, "Si": 26.71}, "method": "One cell of this glass, which learned potentials quenched from the melt and DFT then relaxed. One cell's values scatter about the glass's. Springs kept the hot anions from pairing. So fast a quench leaves more disorder than a real glass has, and the composition may really crystallise or unmix. VASP then calculated the cells in r²SCAN+rVV10 at one k-point, without spin. A cell counts as relaxed if no force is over 0.15 eV/Å. A learned potential proposes how the ions follow a strain or a field, and directions in which it slides are pinned. That can leave one cell's modulus a fifth too high. The moduli are Voigt's averages, an upper bound. Neighbours are counted within 1.32 times the cation's usual distance to its three nearest anions, and their means are over the cations. The mean bond length averages each kind of bond's median. The formation energy is from the elements' crystals and molecules, whose runs had their own cutoff and k-meshes, with no correction. The electrons' responses are plain r²SCAN's. The spectrum is of independent electrons on a finer mesh, with the empty bands raised by HSE06's shift. Tauc's line is fitted where α is 30,000 to 200,000 per cm, and no gap is given where it ends well below the cells' lowest transitions. The index is at 633 nm, from ε∞ in a finite field, with that spectrum's dispersion.", "check_against_measurements": {"summary": "Against measurements on dense films and bulk glasses of oxides and oxynitrides, this method's mean error, and its root-mean-square error in a change, were: density 1% low and 5% (45 cases); Young's modulus 18% low and 21% (29 cases); index 1% high and 3% (34 cases); dielectric constant κ 3% low and 37% (76 cases); Tauc gap 13% low and 23% (31 cases, and 1 with no value). Over amorphous materials of all sorts, they were 1% high and 2% for 50 bond lengths, and 1% high and 13% for 53 coordination numbers. No formation energy or thermal conductivity was compared.", "properties": {"density": {"bar": "met", "least_change_taken_as_resolved": "12%"}, "Young's modulus": {"bar": "missed, with an error in a change of 21% (23% among films), against a bar of 11% and 64% for predicting no change", "least_change_taken_as_resolved": "26%"}, "refractive index": {"bar": "missed, with an error in a change of 4.1% among films, against a bar of 3.5% and 19% for predicting no change", "least_change_taken_as_resolved": "7%"}, "dielectric constant κ": {"bar": "missed, with an error in a change of 37% (45% among films), against a bar of 15% and 90% for predicting no change", "least_change_taken_as_resolved": "57%"}, "Tauc gap": {"bar": "missed, with an error in a change of 23%, against a bar of 9% and 39% for predicting no change", "least_change_taken_as_resolved": "26%"}, "mean bond length": {"bar": "missed, with an error in a change of 2.7% among films, against a bar of 2% and 22% for predicting no change", "least_change_taken_as_resolved": "4%"}, "mean coordination number": {"bar": "missed, with an error in a change of 13% (15% among films), against a bar of 10% and 69% for predicting no change", "least_change_taken_as_resolved": "17%"}}}, "atoms_in_the_cell": {"Ca": 15, "N": 22, "O": 34, "Si": 26}, "density_g_per_cm3": 2.871, "youngs_modulus_gpa": 91.693, "mean_coordination": 4.707, "mean_bond_length_angstrom": 2.036, "formation_energy_ev_per_atom": -2.349, "static_dielectric_constant": 9.651, "refractive_index": 1.79, "tauc_gap_ev": 5.397, "bulk_modulus_gpa": 89.955, "shear_modulus_gpa": 34.468, "electronic_dielectric_constant": 3.129, "hse06_gap_between_levels_at_gamma_ev": 4.268, "failures": [], "structure_from_the_learned_potential": {"cubic_cell_side_angstrom": 10.837, "positions_angstrom": {"Ca": [[6.254, 1.932, 6.726], [2.254, 8.886, 4.889], [3.319, 2.128, 4.471], [6.805, 6.791, 1.289], [7.35, 5.057, 5.223], [1.607, 10.598, 2.27], [0.915, 10.761, 8.033], [2.456, 2.51, 0.347], [0.297, 3.124, 7.955], [2.918, 5.847, 3.26], [3.302, 5.877, 10.297], [3.686, 10.211, 10.566], [3.89, 5.061, 7.014], [9.7, 6.011, 10.173], [7.888, 3.638, 0.915]], "N": [[4.243, 7.956, 4.039], [1.153, 5.428, 5.154], [3.501, 1.357, 2.1], [9.604, 7.053, 4.365], [7.328, 0.079, 8.826], [0.168, 1.852, 1.106], [5.157, 6.199, 8.656], [7.794, 0.9, 5.26], [6.37, 0.552, 2.762], [8.534, 2.302, 2.722], [8.615, 8.979, 6.436], [4.796, 1.445, 8.843], [10.323, 6.892, 7.116], [9.483, 7.594, 1.428], [6.906, 4.259, 7.649], [5.719, 0.457, 0.374], [7.517, 2.374, 9.796], [9.055, 8.528, 9.363], [3.725, 8.412, 9.131], [7.872, 9.685, 0.462], [10.156, 0.91, 9.36], [0.83, 2.559, 5.546]], "O": [[1.064, 8.447, 8.651], [0.702, 8.627, 3.238], [3.251, 9.171, 1.733], [6.288, 8.544, 9.316], [7.352, 5.586, 10.182], [0.606, 6.154, 2.561], [2.081, 1.784, 8.162], [6.32, 2.831, 4.236], [3.332, 3.825, 9.057], [4.381, 6.769, 1.554], [6.706, 5.031, 2.788], [4.143, 4.067, 3.526], [2.548, 9.698, 6.913], [1.919, 4.546, 1.185], [8.759, 9.591, 4.067], [7.745, 6.763, 7.766], [10.668, 0.942, 3.544], [9.689, 4.588, 5.466], [9.442, 4.21, 8.937], [0.172, 3.612, 3.145], [1.033, 5.818, 9.215], [1.974, 0.27, 4.64], [1.709, 0.336, 10.461], [8.665, 2.166, 7.591], [10.57, 9.996, 0.637], [2.325, 7.025, 7.169], [5.696, 2.962, 1.635], [5.206, 8.202, 6.734], [10.433, 0.078, 5.957], [5.248, 5.869, 5.48], [5.881, 8.849, 1.891], [9.943, 4.61, 0.989], [4.058, 2.787, 6.633], [6.949, 7.577, 4.699]], "Si": [[5.643, 3.846, 3.041], [10.147, 2.089, 2.507], [5.105, 1.377, 1.784], [0.905, 6.892, 8.06], [2.61, 8.52, 7.952], [0.325, 3.963, 4.848], [8.603, 1.21, 8.971], [6.174, 1.181, 9.701], [8.436, 8.213, 4.863], [10.487, 7.491, 2.822], [6.623, 10.277, 1.474], [0.449, 4.717, 1.807], [5.348, 7.459, 5.236], [0.581, 1.002, 4.984], [3.572, 2.421, 8.194], [6.747, 5.673, 8.623], [7.414, 1.547, 3.745], [8.097, 3.476, 8.496], [9.397, 8.908, 0.414], [8.858, 10.498, 5.497], [0.136, 0.64, 10.793], [8.951, 7.876, 7.711], [10.467, 6.124, 5.546], [4.378, 8.226, 2.347], [7.577, 9.44, 9.604], [5.13, 7.851, 8.384]]}}, "structure_relaxed_by_dft": {"cubic_cell_side_angstrom": 10.809, "positions_angstrom": {"Ca": [[6.253, 1.945, 6.719], [2.24, 8.864, 4.973], [3.326, 2.108, 4.449], [6.795, 6.77, 1.261], [7.32, 5.034, 5.198], [1.626, 10.522, 2.279], [0.86, 0.053, 7.977], [2.429, 2.465, 0.323], [0.699, 3.58, 8.002], [2.911, 5.845, 3.238], [3.302, 5.902, 10.251], [3.687, 10.189, 10.516], [3.811, 5.091, 6.917], [9.681, 5.98, 10.115], [7.859, 3.63, 0.907]], "N": [[4.214, 7.972, 4.043], [1.148, 5.357, 5.243], [3.472, 1.344, 2.087], [9.573, 7.028, 4.353], [7.236, 0.051, 8.814], [0.166, 1.831, 1.093], [5.142, 6.135, 8.604], [7.776, 0.92, 5.255], [6.338, 0.546, 2.782], [8.505, 2.316, 2.722], [8.563, 8.965, 6.404], [4.744, 1.545, 8.93], [10.259, 6.882, 7.085], [9.475, 7.527, 1.431], [6.965, 4.216, 7.591], [5.717, 0.441, 0.39], [7.526, 2.363, 9.756], [8.996, 8.468, 9.359], [3.688, 8.328, 9.129], [7.862, 9.648, 0.492], [10.04, 0.702, 9.408], [0.847, 2.52, 5.557]], "O": [[1.03, 8.494, 8.603], [0.743, 8.558, 3.273], [3.264, 9.129, 1.677], [6.23, 8.481, 9.375], [7.362, 5.539, 10.122], [0.614, 6.096, 2.596], [2.061, 1.833, 8.196], [6.282, 2.831, 4.221], [3.196, 3.919, 8.911], [4.381, 6.733, 1.568], [6.682, 5.025, 2.762], [4.11, 4.066, 3.51], [2.599, 9.827, 6.971], [1.914, 4.523, 1.151], [8.717, 9.571, 4.028], [7.692, 6.744, 7.703], [10.631, 0.918, 3.528], [9.629, 4.55, 5.411], [9.525, 4.157, 8.858], [0.184, 3.578, 3.137], [1.07, 5.831, 9.077], [1.982, 0.247, 4.613], [1.695, 0.297, 10.428], [8.656, 2.071, 7.564], [10.569, 9.919, 0.732], [2.287, 7.162, 7.039], [5.671, 2.947, 1.62], [5.187, 8.188, 6.731], [10.41, 0.032, 5.916], [5.224, 5.86, 5.454], [5.889, 8.804, 1.922], [9.916, 4.59, 0.976], [4.052, 2.783, 6.613], [6.921, 7.553, 4.67]], "Si": [[5.613, 3.842, 3.022], [10.112, 2.067, 2.491], [5.081, 1.359, 1.784], [0.89, 6.961, 7.967], [2.601, 8.596, 7.951], [0.309, 3.906, 4.854], [8.558, 1.143, 8.951], [6.157, 1.202, 9.705], [8.405, 8.19, 4.836], [10.472, 7.446, 2.83], [6.617, 10.239, 1.505], [0.449, 4.678, 1.803], [5.328, 7.454, 5.222], [0.583, 0.98, 4.96], [3.557, 2.459, 8.174], [6.735, 5.613, 8.564], [7.389, 1.55, 3.741], [8.167, 3.425, 8.431], [9.379, 8.862, 0.44], [8.821, 10.472, 5.467], [0.121, 0.573, 10.793], [8.889, 7.866, 7.687], [10.415, 6.082, 5.534], [4.374, 8.202, 2.348], [7.525, 9.395, 9.612], [5.106, 7.792, 8.38]]}}, "run_times": ["melt and quench on the learned potential PET-MAD-S 1.6 (with VASP's single points, to correct its pressure), 6 runs (97 to 104 atoms): 3,815 to 12,398 s each on 4 vCPUs (AMD EPYC, Intel Xeon).", "r²SCAN+rVV10 relaxation in VASP, 6 runs (97 to 104 atoms): 330 to 1,163 s each on 16 vCPUs (AMD EPYC, Intel Xeon).", "r²SCAN response to a field in VASP, 4 runs (97 to 104 atoms): 1,301 to 1,856 s each on 16 vCPUs (AMD EPYC).", "r²SCAN+rVV10 force constants in VASP, 4 runs (97 to 104 atoms): 461 to 786 s each on 16 vCPUs (AMD EPYC, Intel Xeon).", "r²SCAN+rVV10 elastic constants in VASP, 6 runs (97 to 104 atoms): 627 to 1,909 s each on 16 vCPUs (AMD EPYC, Intel Xeon).", "HSE06 levels in VASP, 4 runs (97 to 104 atoms): 148 to 250 s each on 16 vCPUs (AMD EPYC, Intel Xeon).", "r²SCAN optical spectrum in VASP, 4 runs (97 to 104 atoms): 697 to 888 s each on 16 vCPUs (AMD EPYC, Intel Xeon)."]}